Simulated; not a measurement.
{"fragment": "CH2CHC", "formula": "C3H3", "face": "Mo(321)", "about": "Part of a network of reactions for the thermal atomic layer deposition of Mo on itself. The slab was cut from the crystal at rev-vdW-DF2's lattice (a = 3.149 Å), and is 8.2 Å thick, with its lowest 45% of atoms held. It has narrow (110) terraces, between close-packed steps. In rev-vdW-DF2's tests of this slab with Cl, CO and an adatom, a finer k-mesh than the energies' moved an energy of adsorption by up to 0.02 eV (0.9%), a wider cell (where the site was the same) by 0.010 eV (0.5%), and more held layers by 0.007 eV (0.4%), where the percentages are of those energies' mean size.", "method": "Plane-wave PAW DFT. rev-vdW-DF2 made the structures and vibrations, from starts that learned potentials proposed, and r²SCAN+rVV10, optB88-vdW and RPBE are single points on those structures. optB88-vdW is close kin to rev-vdW-DF2, so their agreement shows little, and RPBE has no dispersion, so it binds large fragments too weakly. A star marks what is adsorbed. Each fragment is alone in its cell on a clean face, where a film that grows is crowded and rough. Energies are electronic, with no zero-point energy unless they say so. The slab is Mo66, with its lowest 30 atoms held, in a cell of 1.11 nm² by 25 Å, with a dipole correction. Its k-mesh is 2×2 shifted for structures and 3×3 for energies, which are extrapolated from a Gaussian smearing of 0.2 eV. Each energy had a search for lower electronic states. rev-vdW-DF2's also tested for a magnet, and the other methods have spin only where it found one. Free molecules and solids were relaxed in rev-vdW-DF2 too, in cells and meshes of their own, and each method has one cutoff for them and the slab. Atoms count as bonded within 1.22 times the sum of their covalent radii plus 0.1 Å, and hollows of different stacking aren't told apart. Wavenumbers are with the slab held still, so by the reduced mass the stretch of a bond to one of its atoms is too low, by up to about half where that atom is much the lighter.", "search": "The learned potential PET-MAD relaxed 112 starts, which were made by docking it at random sites. It then tried 64 changes to the lowest. Another learned potential relaxed 144 more starts. DFT relaxed 3 of the proposed structures.", "known_errors": ["Against 9 binding energies of H, O and small molecules on Ru, Rh and Ir, derived from measurements, the mean absolute error was 0.33 eV (29% of the mean size) in rev-vdW-DF2, 0.49 (43%) in r²SCAN+rVV10, 0.33 (29%) in optB88-vdW and 0.29 (25%) in RPBE. In rev-vdW-DF2, all of them were too strong. RPBE's error is mostly that of NH₃ and two alkanes, which it binds too weakly or not at all. In rev-vdW-DF2, 7 differences between them of over 0.2 eV (0.61 on average) were 25% off, and 100% had the right sign. So rev-vdW-DF2 missed our pass mark (0.2 eV and 25%, with differences under 50% off and 85% right in sign). Trends between faces are barely tested. No measured case had a halogen, a precursor or a large ligand, or was on Mo or a compound.", "A random 75 early fragments were searched again, about three times as hard and from another seed. In rev-vdW-DF2 that found a state over 0.1 eV lower (3% of a mean formation energy) in 6 of them, by at most 0.8 eV. The larger ones among them had had about 50 to 65 starts on PET-MAD, where later ones have 112."], "formation_energy_eV": {"reaction": "3 CH4(g) → CH2CHC* + 4.5 H2(g)", "rev-vdW-DF2": 1.49, "r²SCAN+rVV10": 1.68, "optB88-vdW": 1.6, "RPBE": 2.59, "range": "1.10 eV, 60% of their mean size (0.19 eV without RPBE)", "signs": "agree"}, "in_rev-vdW-DF2": {"bonded": "C to 4 Mo; C to 1 Mo; C to 2 Mo; H to 1 Mo", "bonds_to_the_slab_Å": {"C1–Mo(s)": [2.14, 2.18, 2.27, 2.32], "C2–Mo(s)": [2.22], "C4–Mo(s)": [2.35, 2.36], "H6–Mo(s)": [2.1]}, "own_bonds_Å": {"C1–C2": 1.43, "C2–H3": 1.1, "C2–C4": 1.45, "C4–H5": 1.1, "C4–H6": 1.14}, "bader_charge_e": -1.32, "bader_charges_e": {"C1": -0.88, "C2": -0.15, "H3": 0.05, "C4": -0.36, "H5": 0.04, "H6": -0.01}, "work_function_eV": {"clean": 4.45, "with_it": 4.24}, "d_band_centre_of_the_bonded_atoms_when_clean_eV": -0.19, "largest_move_of_a_slab_atom_Å": 0.2, "wavenumbers_cm-1": "190 232 277 363 379 435 557 697 753 956 1011 1099 1143 1281 1348 2533 3013 3025", "poses_and_their_eV_above_it_on_the_structures_mesh": [["C to 4 Mo; C to 1 Mo; C to 2 Mo; H to 1 Mo", 0.0], ["C to 3 Mo; C to 2 Mo (×2); H to 1 Mo", 0.21], ["C to 4 Mo; C to 1 Mo; C to 2 Mo; H to 1 Mo", 0.24]], "structure_Å": "C1 0.00 0.00 0.18; C2 -0.39 -0.46 1.48; H3 0.35 -0.79 2.22; C4 -1.82 -0.43 1.79; H5 -2.14 -0.82 2.76; H6 -2.25 0.61 1.61; Mo(s) -1.30 0.56 -1.47; Mo(s) 0.79 -1.35 -1.47; Mo(s) 1.64 1.07 -0.69; Mo(s) -1.25 -1.96 0.08; Mo(s) -3.41 -0.24 0.08"}, "run_times": ["a search for a fragment's poses with the learned potential PET-MAD (72 atoms): 582 s on 16 vCPUs (Intel Xeon).", "relaxations with a learned potential, and not DFT (72 atoms): 18 s on one shared H100.", "rev-vdW-DF2 relaxation of a slab, 4 runs (66 to 72 atoms): 29 to 132 s each on 16 vCPUs (AMD EPYC).", "rev-vdW-DF2 single point on a slab, with a search for lower electronic states, 3 runs (66 to 72 atoms): 16 to 300 s each on 16 vCPUs (AMD EPYC).", "r²SCAN+rVV10 single point on a slab, with a search for lower electronic states, 2 runs (66 to 72 atoms): 117 to 184 s each on 16 vCPUs (AMD EPYC).", "optB88-vdW single point on a slab, with a search for lower electronic states, 2 runs (66 to 72 atoms): 36 to 73 s each on 16 vCPUs (AMD EPYC).", "RPBE single point on a slab, with a search for lower electronic states, 2 runs (66 to 72 atoms): 34 to 97 s each on 16 vCPUs (AMD EPYC, Intel Xeon).", "rev-vdW-DF2 force constants of an adsorbate by finite differences in the DFT code (72 atoms): 604 s on 16 vCPUs (AMD EPYC)."]}